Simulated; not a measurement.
{"material": "amorphous SiO₂/largely crystalline HfO₂ with an oxide layer of 50% Rb and 50% Ta", "family": "dipole layers between amorphous silica and largely crystalline hafnia", "design": {"dopant": "Rb", "codopant": "Ta", "share": 50}, "added_cations_1e14_per_cm2": {"Rb": 3.63, "Ta": 3.63}, "method": "Learned potentials made this structure. NEP89 quenched the two films, and PET-MAD relaxed them, and then, with every mass set to 25 u, melted the middle of the stack at 5000 K, held it at 3200 K for 4.5 ps, cooled it to 1400 K in 9 ps and then to 100 K, and relaxed it. r²SCAN at 500 eV (PAW, Γ point, dipole correction) then relaxed it for up to 12 steps, towards 0.12 eV/Å. Atoms tagged 0 stayed where the potentials put them, and those tagged 2 moved as one body. The undoped stacks' and crystalline oxides' values were calculated beforehand in the DFT code, with the same PAW files. A threshold shift is the vacuum step of a blank, which is the same stack with a layer of HfO₂, less this stack's.", "check_against_measurements": "This method missed its check: for six elements, differences between mean shifts were 0.32 V off, where 0.25 was allowed and predicting no change gives 0.44. That supports a large change's direction, and not its size. The other quantities are unchecked. No measured shift was compared for Rb.", "limits": "There is no silicon channel, gate metal or fixed charge, and the layer was put at the interface by hand. The potentials have no explicit long-range electrostatics. PET-MAD's energies favour large dipoles more than r²SCAN's do, so it probably exaggerates differences between layers. The slab's free faces can set its gap. The melt's height is fixed by an assumed volume for each oxide, which the added thickness mostly repeats.", "note": "This is one small glass. Its step scatters from glass to glass by 0.6 to 1.2 V, depending on the layer, so only the mean of many is a prediction. A state's shares are as the DFT code divides it among the atoms, and another division would give other shares.", "zero_of_the_shifts": "The blank only adds HfO₂ to HfO₂, which should shift nothing, yet its vacuum step lies 0.26 ± 0.05 V from that of the stack with no layer, for an unknown cause. So the zero of these shifts is unsure by about that much, and those from the blank were mostly more negative than the measured ones.", "threshold_shift_of_all_cells_V": {"mean": -1.18, "standard_error": 0.084, "cells": 128, "mean_from_the_stack_with_no_layer": -0.916}, "r2SCAN": {"vacuum_step_hafnia_less_silica_eV": -0.414, "slab_gap_eV": 3.927, "highest_filled_state_shares": {"O": 0.95, "Si": 0.0, "Hf": 0.05, "Rb": 0.0, "Ta": 0.0}, "lowest_empty_state_shares": {"O": 0.61, "Si": 0.18, "Hf": 0.03, "Rb": 0.12, "Ta": 0.05}, "threshold_shift_V": -1.156, "largest_force_left_eV_per_angstrom": 0.118, "dopants": {"Rb": {"effective_coordination_number": 6.49, "oxygen_bond_angstrom": 2.985, "share_of_its_oxygens_on_Si": 0.35, "share_of_its_oxygens_on_Hf": 0.61}, "Ta": {"effective_coordination_number": 5.09, "oxygen_bond_angstrom": 1.949, "share_of_its_oxygens_on_Si": 0.16, "share_of_its_oxygens_on_Hf": 0.74}}, "Si_O_Si_bridges": 46, "oxygens_on_one_Si": 4, "O_O_bonds": 0}, "structure_from_the_learned_potentials": {"cell_angstrom": [10.5, 10.5, 30.0], "elements": "O Si Si O O Si Si O O Si O O O O O O Si Si O O O O O Si O O O O O Si O O Si Si Si O O O O O Si O Si O O Si O Si O O O O O O Si Si Si O Si O Si O O O O O Si Si Si O O O O O O O Hf O O Hf Hf O Hf O Hf O O Hf O O O Hf O O Hf O Hf O O Hf O O O O Hf O O O Hf Hf O O O Hf O Hf O Hf O O O Hf O Hf O Hf O O O Hf O O Hf O O Hf O Hf O O O Hf O O Rb O O Ta O O O O O Rb O O O Ta Rb O O Ta Ta Rb", "tags": "01110110100100100000110011110000010110001101001101000110001101001101100012212112121121211212222111121122221221122221211121122112121112212211212211111111111111111111", "positions_angstrom": [[3.617, 1.126, 7.628], [0.03, 0.432, 11.829], [7.471, 0.56, 11.96], [7.712, 0.711, 10.352], [2.63, 7.328, 5.801], [7.315, 6.25, 11.7], [2.957, 1.348, 11.664], [6.095, 4.151, 6.038], [7.054, 6.31, 13.263], [1.507, 3.139, 6.424], [9.418, 0.23, 6.255], [3.848, 0.04, 11.952], [2.141, 4.634, 6.185], [0.182, 6.115, 6.247], [5.947, 3.006, 10.474], [10.441, 2.784, 6.092], [6.279, 2.517, 6.228], [1.749, 6.162, 6.577], [7.219, 9.412, 7.107], [8.988, 1.961, 8.178], [6.471, 9.821, 12.425], [9.534, 6.154, 16.373], [2.459, 2.173, 5.527], [8.832, 9.543, 7.208], [5.837, 4.145, 12.974], [4.698, 8.211, 11.365], [8.191, 7.532, 11.04], [0.265, 9.341, 11.853], [9.32, 8.074, 6.811], [2.61, 7.685, 8.897], [4.846, 8.746, 6.568], [6.202, 2.205, 7.827], [6.778, 5.261, 7.029], [3.183, 7.521, 13.977], [9.443, 6.507, 7.183], [10.277, 1.143, 10.395], [6.64, 1.804, 12.564], [1.699, 2.822, 8.019], [9.465, 6.393, 8.814], [7.808, 2.2, 5.777], [1.158, 8.022, 11.534], [6.002, 6.115, 10.753], [3.26, 8.761, 6.344], [0.224, 6.751, 11.158], [5.09, 1.649, 5.512], [9.194, 1.832, 6.553], [2.763, 1.582, 10.085], [4.863, 9.383, 12.432], [9.324, 9.931, 8.706], [8.524, 5.198, 11.152], [3.969, 6.852, 9.21], [2.619, 8.9, 7.822], [6.53, 4.688, 8.528], [9.033, 0.587, 12.596], [5.526, 2.907, 12.047], [3.077, 2.262, 8.655], [6.088, 8.315, 7.474], [6.265, 6.781, 6.984], [9.312, 6.483, 10.421], [1.435, 1.167, 12.348], [3.602, 1.123, 5.997], [3.931, 2.528, 12.223], [8.343, 5.433, 6.684], [1.749, 6.509, 8.185], [5.584, 9.423, 17.057], [2.076, 7.675, 12.783], [5.746, 3.326, 8.905], [9.036, 0.867, 9.387], [5.204, 7.355, 10.116], [5.972, 8.356, 9.107], [3.092, 10.142, 5.494], [4.138, 3.494, 8.755], [6.677, 4.009, 18.376], [0.401, 8.029, 22.482], [0.449, 9.78, 24.437], [3.447, 7.674, 18.699], [1.815, 9.778, 22.962], [6.032, 1.855, 16.423], [5.82, 8.098, 19.532], [7.064, 2.772, 22.981], [0.489, 8.064, 20.297], [5.653, 1.026, 22.492], [4.995, 3.391, 17.408], [1.253, 4.364, 19.797], [9.656, 4.523, 24.073], [4.083, 10.098, 20.314], [8.508, 9.776, 24.502], [9.958, 4.461, 20.328], [9.558, 6.61, 20.282], [8.175, 4.522, 22.694], [4.505, 5.428, 17.915], [7.064, 6.273, 22.98], [3.251, 9.776, 24.497], [8.51, 6.276, 24.502], [1.815, 2.778, 22.96], [7.112, 6.176, 20.885], [4.095, 8.154, 20.574], [4.415, 6.037, 20.61], [9.281, 4.336, 18.447], [7.067, 9.774, 22.976], [3.602, 1.906, 17.834], [9.619, 9.646, 20.211], [5.694, 2.772, 24.453], [5.648, 4.521, 22.494], [1.814, 6.278, 22.962], [2.93, 8.029, 22.678], [1.725, 5.783, 17.608], [8.179, 8.024, 22.689], [9.654, 8.025, 24.072], [5.887, 4.656, 20.282], [7.137, 6.563, 18.11], [5.65, 8.017, 22.494], [8.509, 2.772, 24.506], [9.656, 1.025, 24.071], [5.695, 6.27, 24.453], [0.768, 7.172, 16.634], [0.399, 4.527, 22.481], [7.676, 1.163, 20.282], [5.978, 1.152, 19.082], [7.188, 9.788, 20.909], [0.451, 2.778, 24.438], [3.903, 1.485, 19.747], [2.084, 1.962, 20.504], [4.397, 4.526, 24.074], [5.694, 9.774, 24.443], [2.882, 5.523, 19.257], [1.982, 6.75, 20.757], [2.932, 1.026, 22.676], [8.269, 8.7, 18.211], [4.397, 8.025, 24.074], [4.257, 3.57, 19.66], [6.911, 2.928, 20.915], [0.468, 0.84, 20.267], [2.928, 4.53, 22.678], [0.45, 6.276, 24.439], [7.78, 7.986, 20.027], [0.403, 1.032, 22.48], [4.399, 1.025, 24.073], [0.503, 8.27, 18.299], [9.556, 2.355, 20.484], [8.181, 1.024, 22.686], [5.238, 7.404, 17.67], [3.252, 2.777, 24.489], [3.252, 6.279, 24.494], [2.882, 10.196, 16.374], [2.018, 8.355, 10.22], [1.62, 9.68, 20.888], [6.712, 0.418, 17.326], [5.649, 6.854, 15.735], [4.595, 4.117, 15.562], [10.437, 9.075, 16.052], [0.528, 0.567, 18.25], [2.362, 7.568, 15.358], [1.002, 3.105, 17.201], [8.272, 0.025, 16.26], [4.253, 8.816, 13.835], [8.371, 0.874, 18.46], [8.073, 5.207, 17.279], [8.033, 8.39, 14.663], [7.253, 4.632, 15.677], [4.029, 6.178, 13.716], [5.573, 5.366, 14.569], [9.647, 9.843, 17.591], [8.713, 3.602, 13.547]]}, "structure_after_r2SCAN": {"cell_angstrom": [10.5, 10.5, 30.0], "elements": "O Si Si O O Si Si O O Si O O O O O O Si Si O O O O O Si O O O O O Si O O Si Si Si O O O O O Si O Si O O Si O Si O O O O O O Si Si Si O Si O Si O O O O O Si Si Si O O O O O O O Hf O O Hf Hf O Hf O Hf O O Hf O O O Hf O O Hf O Hf O O Hf O O O O Hf O O O Hf Hf O O O Hf O Hf O Hf O O O Hf O Hf O Hf O O O Hf O O Hf O O Hf O Hf O O O Hf O O Rb O O Ta O O O O O Rb O O O Ta Rb O O Ta Ta Rb", "tags": "01110110100100100000110011110000010110001101001101000110001101001101100012212112121121211212222111121122221221122221211121122112121112212211212211111111111111111111", "positions_angstrom": [[3.617, 1.126, 7.628], [0.139, 0.489, 11.828], [7.572, 0.667, 11.947], [7.791, 0.822, 10.344], [2.63, 7.328, 5.801], [7.378, 6.327, 11.666], [3.064, 1.448, 11.672], [6.095, 4.151, 6.038], [7.18, 6.537, 13.22], [1.507, 3.139, 6.424], [9.418, 0.23, 6.255], [4.019, 0.168, 11.838], [2.141, 4.634, 6.185], [0.182, 6.115, 6.247], [5.964, 3.047, 10.479], [10.441, 2.784, 6.092], [6.279, 2.517, 6.228], [1.749, 6.162, 6.577], [7.219, 9.412, 7.107], [8.988, 1.961, 8.178], [6.61, 9.893, 12.344], [10.038, 6.47, 16.133], [2.459, 2.173, 5.527], [8.832, 9.543, 7.208], [5.997, 4.275, 12.977], [4.75, 8.286, 11.334], [8.235, 7.588, 10.946], [0.35, 9.393, 11.901], [9.32, 8.074, 6.811], [2.61, 7.685, 8.897], [4.846, 8.746, 6.568], [6.202, 2.205, 7.827], [6.778, 5.261, 7.029], [3.391, 7.693, 13.886], [9.443, 6.507, 7.183], [10.388, 1.12, 10.353], [6.722, 1.888, 12.572], [1.699, 2.822, 8.019], [9.465, 6.393, 8.814], [7.808, 2.2, 5.777], [1.227, 8.071, 11.55], [6.038, 6.151, 10.758], [3.26, 8.761, 6.344], [0.27, 6.815, 11.169], [5.09, 1.649, 5.512], [9.194, 1.832, 6.553], [2.791, 1.648, 10.102], [5.006, 9.502, 12.336], [9.324, 9.931, 8.706], [8.582, 5.255, 11.174], [3.969, 6.852, 9.21], [2.619, 8.9, 7.822], [6.53, 4.688, 8.528], [9.136, 0.69, 12.57], [5.618, 3.026, 12.081], [3.077, 2.262, 8.655], [6.088, 8.315, 7.474], [6.265, 6.781, 6.984], [9.368, 6.519, 10.42], [1.543, 1.224, 12.346], [3.602, 1.123, 5.997], [4.01, 2.638, 12.266], [8.343, 5.433, 6.684], [1.749, 6.509, 8.185], [6.222, 9.847, 16.898], [2.213, 7.72, 12.741], [5.746, 3.326, 8.905], [9.107, 0.879, 9.387], [5.209, 7.365, 10.118], [5.972, 8.356, 9.107], [3.092, 10.142, 5.494], [4.138, 3.494, 8.755], [7.337, 4.453, 18.292], [1.073, 8.584, 22.343], [1.122, 10.336, 24.297], [4.075, 8.182, 18.576], [2.488, 10.334, 22.822], [6.651, 2.305, 16.28], [6.463, 8.54, 19.407], [7.737, 3.327, 22.841], [1.111, 8.624, 20.182], [6.325, 1.582, 22.352], [5.611, 3.747, 17.4], [1.884, 4.886, 19.724], [10.328, 5.078, 23.933], [4.825, 10.574, 20.302], [9.18, 10.332, 24.363], [10.571, 5.005, 20.205], [10.212, 7.154, 20.187], [8.848, 5.077, 22.554], [5.181, 5.848, 17.961], [7.736, 6.828, 22.841], [3.923, 10.332, 24.357], [9.182, 6.831, 24.363], [2.487, 3.333, 22.82], [7.775, 6.694, 20.74], [4.73, 8.638, 20.48], [5.018, 6.536, 20.542], [9.914, 4.893, 18.336], [7.74, 10.329, 22.836], [4.227, 2.278, 17.803], [10.273, 10.224, 20.095], [6.366, 3.327, 24.313], [6.321, 5.077, 22.354], [2.486, 6.834, 22.822], [3.603, 8.584, 22.538], [2.281, 6.318, 17.554], [8.851, 8.579, 22.549], [10.327, 8.58, 23.932], [6.5, 5.19, 20.168], [7.749, 7.052, 17.803], [6.322, 8.573, 22.354], [9.181, 3.327, 24.366], [10.329, 1.581, 23.932], [6.367, 6.826, 24.313], [1.163, 7.579, 16.571], [1.071, 5.083, 22.341], [8.339, 1.72, 20.129], [6.632, 1.673, 18.929], [7.837, 10.346, 20.771], [1.124, 3.333, 24.298], [4.543, 1.936, 19.73], [2.722, 2.495, 20.376], [5.07, 5.081, 23.935], [6.366, 10.33, 24.304], [3.461, 6.062, 19.157], [2.633, 7.335, 20.621], [3.605, 1.582, 22.536], [8.855, 9.232, 18.14], [5.07, 8.58, 23.935], [4.978, 3.956, 19.614], [7.601, 3.482, 20.783], [1.118, 1.381, 20.118], [3.601, 5.086, 22.539], [1.123, 6.831, 24.299], [8.394, 8.542, 19.956], [1.076, 1.587, 22.341], [5.071, 1.58, 23.933], [1.048, 8.796, 18.184], [10.21, 2.883, 20.321], [8.854, 1.58, 22.546], [5.818, 7.86, 17.558], [3.924, 3.333, 24.349], [3.924, 6.834, 24.354], [3.414, 10.517, 16.365], [2.03, 8.395, 10.198], [2.293, 10.229, 20.73], [7.323, 0.868, 17.196], [5.895, 7.203, 15.608], [4.889, 4.437, 15.645], [10.94, 9.494, 15.924], [1.145, 1.075, 18.079], [2.659, 7.859, 15.283], [1.703, 3.641, 17.011], [8.855, 0.488, 16.1], [4.409, 9.002, 13.75], [8.999, 1.383, 18.288], [8.581, 5.579, 17.141], [8.403, 8.638, 14.661], [7.572, 5.026, 15.608], [4.237, 6.346, 13.67], [5.823, 5.647, 14.556], [10.251, 10.346, 17.475], [8.799, 3.506, 13.729]]}, "run_times": ["melt and quench of 2 cells with the learned potential PET-MAD, 64 runs (164 atoms): 2,657 to 6,683 s each on 4 vCPUs (AMD EPYC, Intel Xeon).", "r²SCAN relaxation, 128 runs (164 atoms): 102 to 1,099 s each on 16 vCPUs (AMD EPYC, Intel Xeon).", "HSE06 single point, 4 runs (164 atoms): 450 to 1,037 s each on 16 vCPUs (AMD EPYC, Intel Xeon)."]}